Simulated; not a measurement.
{"formula": "Sr2Y2Sn2S", "space_group": "I4/mmm", "property": "band gap", "method": {"name": "HSE06, without phonons or spin–orbit coupling, but for the values that name the coupling", "program": "our DFT code", "known_error": "In our tests HSE06 closed several narrow gaps, of up to 0.3 eV, and an optical one of 0.75 eV. A zero can also be false where the real crystal has a lower symmetry."}, "notes": ["The calculation keeps the crystal's symmetry, so it could miss a gap that needs orbitals or charges to order, or atoms to pair."], "values": {"band_gap_eV": 0.0, "band_gap_with_spin_orbit_eV": 0.0}, "structure": {"cell": {"a": 5.158, "c": 17.227}, "sites": [["Sr", "4e", 0, 0, 0.1766], ["Y", "4c", 0, 0.5, 0], ["Sn", "4e", 0, 0, 0.3769], ["S", "2a", 0, 0, 0]], "relaxed_in": "r²SCAN", "starting_structure": "a calculated one from the Alexandria database"}, "ground_state": {"method": "r²SCAN", "program": "our DFT code", "energy_above_hull_meV_per_atom": 87, "band_gap_eV": 0.0, "band_gap_with_spin_orbit_eV": 0.0, "magnetic_order": "none"}, "repeats": [{"of": "relaxation and ground state", "report": ["VASP relaxed Sr₂Y₂Sn₂S again in r²SCAN, from our DFT code's structure but with its own starting spins, with VASP's own PAW files and energies of the elements. Our DFT code's values are in brackets.", "It has space group I4/mmm, with a = 5.158 Å (5.158 Å), c = 17.245 Å (17.227 Å), and no atom shifted by more than 0.005 Å within the cell.", "Formation energy: −1.234 eV per atom (−1.232).", "Volume: 32.78 Å³ per atom (32.74).", "Gap in HSE06: 0.00 eV (0.00).", "Gap in r²SCAN: 0.00 eV (0.00)."], "run_times": {"this_calculation": ["The learned potential PET-OMat, finite-difference Hessian to precondition DFT's relaxation (7 atoms): 10 s on 4 vCPUs (AMD EPYC).", "Our DFT code, HSE06 single point with band energies (7 atoms, 16 k-points, bands at 3 k-points): 10 s on 16 vCPUs (AMD EPYC)."]}}], "notes_on_the_results": {"notes": ["The valence and conduction bands overlap, by at least 0.51 eV.", "When HSE06 is made self-consistent with spin–orbit coupling, any gap is still under 0.05 eV."]}, "run_times": {"this_property": ["Our DFT code, HSE06 single point with band energies (7 atoms, 64 k-points, bands at 8 k-points): 18 s on 16 vCPUs (AMD EPYC).", "Our DFT code, HSE06+SOC single point with band energies (7 atoms, 64 k-points, bands at 2 k-points): 98 s on 16 vCPUs (AMD EPYC).", "Together these used 31 vCPU-minutes."]}}